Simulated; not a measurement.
{"formula": "CsZnPO4", "space_group": "Pnma", "property": "infrared spectrum", "method": {"name": "r²SCAN, from the harmonic vibrations at Γ and the Born charges", "program": "dft", "known_error": "In our tests of r²SCAN on 200 measured infrared and Raman lines of 41 crystals, half of the frequencies were within 1.6% and nine in ten within 7%, soft ones worst, but no intensity was compared with a measurement."}, "notes": ["By symmetry, the optical modes are 13Ag + 8B1g + 13B2g + 8B3g, seen in Raman spectra alone; 12B1u + 7B2u + 12B3u, seen in infrared spectra alone; and 8Au, seen in neither.", "Only a few kinds of bond are examined in naming a mode's motion, so it may also stretch others.", "The lines are at their harmonic, transverse frequencies, and a negative one is imaginary. Stability away from Γ wasn't calculated. Intensities are areas, averaged over directions and for a mole of the formula as it's written. A relative one has the largest as 100, and is null where symmetry forbids the line. Brackets give the direction of the field that is absorbed. Only the main shares of the kinetic energy are given.", "The remaining notes are on the crystal's structure and ground state.", "The gap in r²SCAN is typically 20 to 30% too narrow, by our tests."], "caution": "Some of these results are doubtful; see the notes after them.", "values": {"infrared_active_lines": 31, "strongest_line_cm-1": null, "as_calculated_for_the_unstable_structure": {"strongest_line_cm-1": 1004, "its_intensity_km_per_mol": 998, "total_intensity_km_per_mol": 4017, "highest_polar_longitudinal_frequency_cm-1": 1185, "lines": [{"frequency_cm-1": -79, "symmetry": "B3g", "relative_intensity": null, "raman_active": true, "kinetic_energy": "O 98%", "motion": "turns PO₄ groups"}, {"frequency_cm-1": -78, "symmetry": "B2u (∥ b)", "relative_intensity": 0, "raman_active": false, "kinetic_energy": "O 97%", "motion": "turns PO₄ groups"}, {"frequency_cm-1": -57, "symmetry": "B2g", "relative_intensity": null, "raman_active": true, "kinetic_energy": "O 90%", "motion": "turns PO₄ groups"}, {"frequency_cm-1": -33, "symmetry": "B1u (∥ c)", "relative_intensity": 2, "raman_active": false, "kinetic_energy": "O 95%", "motion": "turns PO₄ groups"}, {"frequency_cm-1": 19, "symmetry": "Ag", "relative_intensity": null, "raman_active": true, "kinetic_energy": "O 49%, Cs 25%, Zn 20%"}, {"frequency_cm-1": 31, "symmetry": "Au", "relative_intensity": null, "raman_active": false, "kinetic_energy": "Cs 46%, O 41%"}, {"frequency_cm-1": 44, "symmetry": "B1g", "relative_intensity": null, "raman_active": true, "kinetic_energy": "Cs 87%"}, {"frequency_cm-1": 49, "symmetry": "B3g", "relative_intensity": null, "raman_active": true, "kinetic_energy": "Cs 92%"}, {"frequency_cm-1": 52, "symmetry": "B3u (∥ a)", "relative_intensity": 0, "raman_active": false, "kinetic_energy": "Cs 98%"}, {"frequency_cm-1": 52, "symmetry": "B1g", "relative_intensity": null, "raman_active": true, "kinetic_energy": "O 77%", "motion": "turns PO₄ groups"}, {"frequency_cm-1": 56, "symmetry": "Au", "relative_intensity": null, "raman_active": false, "kinetic_energy": "Cs 53%, O 28%"}, {"frequency_cm-1": 56, "symmetry": "B1u (∥ c)", "relative_intensity": 0, "raman_active": false, "kinetic_energy": "Cs 72%"}, {"frequency_cm-1": 56, "symmetry": "Ag", "relative_intensity": null, "raman_active": true, "kinetic_energy": "Cs 76%, O 16%"}, {"frequency_cm-1": 61, "symmetry": "Ag", "relative_intensity": null, "raman_active": true, "kinetic_energy": "Cs 97%"}, {"frequency_cm-1": 62, "symmetry": "B2g", "relative_intensity": null, "raman_active": true, "kinetic_energy": "Cs 97%"}, {"frequency_cm-1": 66, "symmetry": "B2u (∥ b)", "relative_intensity": 6, "raman_active": false, "kinetic_energy": "Cs 47%, O 37%"}, {"frequency_cm-1": 69, "symmetry": "B3u (∥ a)", "relative_intensity": 3, "raman_active": false, "kinetic_energy": "Cs 52%, O 25%, Zn 16%"}, {"frequency_cm-1": 70, "symmetry": "B2g", "relative_intensity": null, "raman_active": true, "kinetic_energy": "Cs 99%"}, {"frequency_cm-1": 75, "symmetry": "B3g", "relative_intensity": null, "raman_active": true, "kinetic_energy": "Zn 52%, O 29%"}, {"frequency_cm-1": 77, "symmetry": "Au", "relative_intensity": null, "raman_active": false, "kinetic_energy": "O 89%", "motion": "turns PO₄ groups"}, {"frequency_cm-1": 79, "symmetry": "B1u (∥ c)", "relative_intensity": 2, "raman_active": false, "kinetic_energy": "Cs 53%, Zn 22%, O 18%"}, {"frequency_cm-1": 89, "symmetry": "B2u (∥ b)", "relative_intensity": 4, "raman_active": false, "kinetic_energy": "O 61%, Zn 33%", "motion": "turns PO₄ groups"}, {"frequency_cm-1": 98, "symmetry": "Ag", "relative_intensity": null, "raman_active": true, "kinetic_energy": "O 53%, Zn 30%"}, {"frequency_cm-1": 98, "symmetry": "Au", "relative_intensity": null, "raman_active": false, "kinetic_energy": "O 58%, Zn 39%"}, {"frequency_cm-1": 100, "symmetry": "B1g", "relative_intensity": null, "raman_active": true, "kinetic_energy": "Zn 46%, O 44%"}, {"frequency_cm-1": 105, "symmetry": "B1u (∥ c)", "relative_intensity": 0, "raman_active": false, "kinetic_energy": "O 31%, Zn 29%, Cs 27%"}, {"frequency_cm-1": 108, "symmetry": "B3u (∥ a)", "relative_intensity": 0, "raman_active": false, "kinetic_energy": "O 89%", "motion": "turns PO₄ groups"}, {"frequency_cm-1": 115, "symmetry": "B3g", "relative_intensity": null, "raman_active": true, "kinetic_energy": "O 84%", "motion": "turns PO₄ groups"}, {"frequency_cm-1": 119, "symmetry": "B1g", "relative_intensity": null, "raman_active": true, "kinetic_energy": "O 83%, P 17%"}, {"frequency_cm-1": 145, "symmetry": "B2g", "relative_intensity": null, "raman_active": true, "kinetic_energy": "Zn 48%, O 33%, P 18%"}, {"frequency_cm-1": 158, "symmetry": "Ag", "relative_intensity": null, "raman_active": true, "kinetic_energy": "Zn 46%, O 41%"}, {"frequency_cm-1": 181, "symmetry": "B3u (∥ a)", "relative_intensity": 5, "raman_active": false, "kinetic_energy": "Zn 66%, O 23%"}, {"frequency_cm-1": 209, "symmetry": "B2g", "relative_intensity": null, "raman_active": true, "kinetic_energy": "Zn 89%"}, {"frequency_cm-1": 228, "symmetry": "B1u (∥ c)", "relative_intensity": 15, "raman_active": false, "kinetic_energy": "Zn 62%, O 32%"}, {"frequency_cm-1": 228, "symmetry": "Ag", "relative_intensity": null, "raman_active": true, "kinetic_energy": "Zn 59%, O 36%"}, {"frequency_cm-1": 235, "symmetry": "B3u (∥ a)", "relative_intensity": 0, "raman_active": false, "kinetic_energy": "Zn 44%, O 41%"}, {"frequency_cm-1": 244, "symmetry": "B2g", "relative_intensity": null, "raman_active": true, "kinetic_energy": "Zn 49%, O 40%"}, {"frequency_cm-1": 268, "symmetry": "B2u (∥ b)", "relative_intensity": 14, "raman_active": false, "kinetic_energy": "O 68%, Zn 29%"}, {"frequency_cm-1": 269, "symmetry": "B3g", "relative_intensity": null, "raman_active": true, "kinetic_energy": "O 69%, Zn 29%"}, {"frequency_cm-1": 269, "symmetry": "B1g", "relative_intensity": null, "raman_active": true, "kinetic_energy": "O 69%, Zn 28%"}, {"frequency_cm-1": 272, "symmetry": "Au", "relative_intensity": null, "raman_active": false, "kinetic_energy": "O 69%, Zn 28%"}, {"frequency_cm-1": 276, "symmetry": "Ag", "relative_intensity": null, "raman_active": true, "kinetic_energy": "O 60%, Zn 28%"}, {"frequency_cm-1": 279, "symmetry": "B2g", "relative_intensity": null, "raman_active": true, "kinetic_energy": "O 74%, P 25%", "motion": "shifts PO₄ groups"}, {"frequency_cm-1": 299, "symmetry": "B3u (∥ a)", "relative_intensity": 9, "raman_active": false, "kinetic_energy": "O 52%, Zn 35%"}, {"frequency_cm-1": 301, "symmetry": "B1u (∥ c)", "relative_intensity": 7, "raman_active": false, "kinetic_energy": "O 48%, Zn 41%"}, {"frequency_cm-1": 377, "symmetry": "B3u (∥ a)", "relative_intensity": 2, "raman_active": false, "kinetic_energy": "O 90%", "motion": "bends PO₄ groups"}, {"frequency_cm-1": 385, "symmetry": "Ag", "relative_intensity": null, "raman_active": true, "kinetic_energy": "O 92%", "motion": "bends PO₄ groups"}, {"frequency_cm-1": 388, "symmetry": "B2g", "relative_intensity": null, "raman_active": true, "kinetic_energy": "O 96%", "motion": "bends PO₄ groups"}, {"frequency_cm-1": 393, "symmetry": "B1u (∥ c)", "relative_intensity": 2, "raman_active": false, "kinetic_energy": "O 92%", "motion": "bends PO₄ groups"}, {"frequency_cm-1": 433, "symmetry": "Au", "relative_intensity": null, "raman_active": false, "kinetic_energy": "O 95%", "motion": "bends PO₄ groups"}, {"frequency_cm-1": 434, "symmetry": "B2u (∥ b)", "relative_intensity": 8, "raman_active": false, "kinetic_energy": "O 95%", "motion": "bends PO₄ groups"}, {"frequency_cm-1": 449, "symmetry": "B1g", "relative_intensity": null, "raman_active": true, "kinetic_energy": "O 95%", "motion": "bends PO₄ groups"}, {"frequency_cm-1": 450, "symmetry": "B3g", "relative_intensity": null, "raman_active": true, "kinetic_energy": "O 95%", "motion": "bends PO₄ groups"}, {"frequency_cm-1": 534, "symmetry": "Au", "relative_intensity": null, "raman_active": false, "kinetic_energy": "O 61%, P 34%", "motion": "bends PO₄ groups"}, {"frequency_cm-1": 535, "symmetry": "B1g", "relative_intensity": null, "raman_active": true, "kinetic_energy": "O 62%, P 34%", "motion": "bends PO₄ groups"}, {"frequency_cm-1": 536, "symmetry": "B2u (∥ b)", "relative_intensity": 3, "raman_active": false, "kinetic_energy": "O 61%, P 34%", "motion": "bends PO₄ groups"}, {"frequency_cm-1": 537, "symmetry": "B3g", "relative_intensity": null, "raman_active": true, "kinetic_energy": "O 62%, P 34%", "motion": "bends PO₄ groups"}, {"frequency_cm-1": 552, "symmetry": "B2g", "relative_intensity": null, "raman_active": true, "kinetic_energy": "O 61%, P 38%", "motion": "bends PO₄ groups"}, {"frequency_cm-1": 553, "symmetry": "Ag", "relative_intensity": null, "raman_active": true, "kinetic_energy": "O 60%, P 37%", "motion": "bends PO₄ groups"}, {"frequency_cm-1": 553, "symmetry": "B1u (∥ c)", "relative_intensity": 5, "raman_active": false, "kinetic_energy": "O 58%, P 38%", "motion": "bends PO₄ groups"}, {"frequency_cm-1": 566, "symmetry": "B3u (∥ a)", "relative_intensity": 0, "raman_active": false, "kinetic_energy": "O 65%, P 34%", "motion": "bends PO₄ groups"}, {"frequency_cm-1": 614, "symmetry": "B3u (∥ a)", "relative_intensity": 15, "raman_active": false, "kinetic_energy": "O 66%, P 33%", "motion": "bends PO₄ groups"}, {"frequency_cm-1": 614, "symmetry": "B1u (∥ c)", "relative_intensity": 0, "raman_active": false, "kinetic_energy": "O 66%, P 33%", "motion": "bends PO₄ groups"}, {"frequency_cm-1": 630, "symmetry": "Ag", "relative_intensity": null, "raman_active": true, "kinetic_energy": "O 67%, P 27%", "motion": "bends PO₄ groups"}, {"frequency_cm-1": 644, "symmetry": "B2g", "relative_intensity": null, "raman_active": true, "kinetic_energy": "O 70%, P 25%", "motion": "bends PO₄ groups"}, {"frequency_cm-1": 1004, "symmetry": "B2u (∥ b)", "relative_intensity": 100, "raman_active": false, "kinetic_energy": "O 59%, P 41%", "motion": "stretches P–O antisymmetrically"}, {"frequency_cm-1": 1005, "symmetry": "Au", "relative_intensity": null, "raman_active": false, "kinetic_energy": "O 59%, P 41%", "motion": "stretches P–O antisymmetrically"}, {"frequency_cm-1": 1006, "symmetry": "B3g", "relative_intensity": null, "raman_active": true, "kinetic_energy": "O 59%, P 41%", "motion": "stretches P–O antisymmetrically"}, {"frequency_cm-1": 1006, "symmetry": "B1u (∥ c)", "relative_intensity": 25, "raman_active": false, "kinetic_energy": "O 88%", "motion": "stretches P–O"}, {"frequency_cm-1": 1006, "symmetry": "B1g", "relative_intensity": null, "raman_active": true, "kinetic_energy": "O 59%, P 40%", "motion": "stretches P–O antisymmetrically"}, {"frequency_cm-1": 1007, "symmetry": "Ag", "relative_intensity": null, "raman_active": true, "kinetic_energy": "O 86%", "motion": "stretches P–O"}, {"frequency_cm-1": 1010, "symmetry": "B2g", "relative_intensity": null, "raman_active": true, "kinetic_energy": "O 94%", "motion": "stretches P–O"}, {"frequency_cm-1": 1014, "symmetry": "B3u (∥ a)", "relative_intensity": 1, "raman_active": false, "kinetic_energy": "O 96%", "motion": "stretches P–O symmetrically"}, {"frequency_cm-1": 1068, "symmetry": "B1u (∥ c)", "relative_intensity": 78, "raman_active": false, "kinetic_energy": "O 73%, P 27%", "motion": "stretches P–O antisymmetrically"}, {"frequency_cm-1": 1073, "symmetry": "Ag", "relative_intensity": null, "raman_active": true, "kinetic_energy": "O 74%, P 26%", "motion": "stretches P–O antisymmetrically"}, {"frequency_cm-1": 1087, "symmetry": "B3u (∥ a)", "relative_intensity": 78, "raman_active": false, "kinetic_energy": "O 64%, P 36%", "motion": "stretches P–O antisymmetrically"}, {"frequency_cm-1": 1094, "symmetry": "B2g", "relative_intensity": null, "raman_active": true, "kinetic_energy": "O 67%, P 33%", "motion": "stretches P–O antisymmetrically"}, {"frequency_cm-1": 1102, "symmetry": "Ag", "relative_intensity": null, "raman_active": true, "kinetic_energy": "O 64%, P 36%", "motion": "stretches P–O antisymmetrically"}, {"frequency_cm-1": 1156, "symmetry": "B1u (∥ c)", "relative_intensity": 4, "raman_active": false, "kinetic_energy": "O 66%, P 34%", "motion": "stretches P–O antisymmetrically"}, {"frequency_cm-1": 1156, "symmetry": "B3u (∥ a)", "relative_intensity": 15, "raman_active": false, "kinetic_energy": "O 67%, P 33%", "motion": "stretches P–O antisymmetrically"}, {"frequency_cm-1": 1166, "symmetry": "B2g", "relative_intensity": null, "raman_active": true, "kinetic_energy": "O 64%, P 35%", "motion": "stretches P–O antisymmetrically"}]}}, "structure": {"cell": {"a": 8.806, "b": 5.523, "c": 9.723}, "sites": [["Cs", "4c", 0.0046, 0.25, 0.2084], ["Zn", "4c", 0.3231, 0.25, 0.9175], ["P", "4c", 0.2129, 0.25, 0.5775], ["O", "4c", 0.0398, 0.25, 0.5782], ["O", "4c", 0.2764, 0.25, 0.7238], ["O", "8d", 0.2257, 0.5245, 1.0015]], "relaxed_in": "r²SCAN", "starting_structure": "a calculated one from the Materials Project"}, "ground_state": {"method": "r²SCAN", "program": "dft", "energy_above_hull_meV_per_atom": 15, "magnetic_order": "none"}, "notes_on_the_results": {"notes": ["No line or strength counts as a value, since the structure is unstable.", "The Born charges, as means over directions and each element's atoms, are 1.34 for Cs, 2.16 for Zn, 3.46 for P and −1.74 for O. A line's dipole needn't follow from the mean Born charges, since their principal values run from −3.05 to −1.06 for O.", "An imaginary frequency means that in r²SCAN the crystal would distort along that vibration. Moving the atoms along the vibration at 79i cm⁻¹ would lower the space group to P2_1/c.", "The remaining notes are on the crystal's structure and ground state.", "The crystal lies 15 meV per atom above another structure of this formula, one from the Materials Project in space group P2_1/c."]}, "run_times": {"this_property": ["r²SCAN DFPT Γ-point phonons, permittivity and Born charges with their ground state (28 atoms, 24 k-points, further k-points of its own for the field's response): 93 s on 16 vCPUs (Intel Xeon)."]}}